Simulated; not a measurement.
{"formula": "ZrTa2C3", "space_group": "Immm", "property": "Bader charges", "method": {"name": "r²SCAN, with Bader's analysis of the density", "program": "our DFT code", "known_error": "In our tests on over 100 crystals, our DFT code's and VASP's mean charges of an element differed by 0.01 e in the median, and by about 0.3 e at most, in perchlorates, where our DFT code's match a calculation with all the electrons."}, "notes": ["A Bader charge is not an oxidation state: in a salt it's usually smaller, and in an alloy it also counts how the atoms share the space.", "Our own script averages the atoms' charges, and gives any maximum of the density on a bond between two like atoms of a non-metal or metalloid to those atoms.", "Electrons between the atoms, as in an electride, count as an atom's unless the density has a maximum there.", "The values leave out spin–orbit coupling."], "structure": {"cell": {"a": 3.204, "b": 4.54, "c": 9.624}, "sites": [["Zr", "2a", 0, 0, 0], ["Ta", "4i", 0, 0, 0.3347], ["C", "2d", 0.5, 0, 0.5], ["C", "4j", 0.5, 0, 0.1728]], "relaxed_in": "r²SCAN", "starting_structure": "a calculated one from the Alexandria database"}, "values": {"mean_charges_e": {"Zr": 1.97, "Ta": 2.01, "C": -2.0}, "mean_basin_volumes_Å3": {"Zr": 10.7, "Ta": 11.1, "C": 12.4}}, "ground_state": {"method": "r²SCAN", "program": "our DFT code", "energy_above_hull_meV_per_atom": 11, "magnetic_order": "none"}, "run_times": {"this_property": ["Our DFT code, r²SCAN single point with Bader charges (6 atoms, 1,125 k-points): 14 s on 4 vCPUs (AMD EPYC)."]}}